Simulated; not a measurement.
{"formula": "Y3Cu2Ga", "space_group": "P4/mmm", "property": "optical response and colour of a metal", "method": {"name": "r²SCAN", "program": "dft", "known_error": "In our tests on 21 metals, its reflectance near 633 nm missed the measured one by 4 percentage points in the median, but by 19 to 28 in copper, TiN and AuAl₂, and in an earlier test by 38 in VN."}, "notes": ["The spectrum is that of independent particles, without local fields or spin–orbit coupling. The free electrons' damping isn't calculated, but taken as 0.1 eV. The transitions between bands are smeared by 0.1 eV, and their lifetimes, which would smooth peaks and dips, are left out.", "A reflectance is a flat surface's at normal incidence, and the colour is that of its mirror reflection in daylight. They and ε are means over polarisations. The film is free-standing and has that mean ε, and the sunlight is AM1.5G. The sphere is far smaller than the wavelength, and a value for a range is a mean over photon energy. The dip is the lowest clear local minimum from 390 to 750 nm, and its place is only rough.", "r²SCAN puts the filled d bands of Cu too high, so any transitions from them begin too low, in a true metal by some tenths of an eV.", "The lowest plasmon is taken as the first energy at which ε₁ rises through zero with an ε₂ under 2, or under 5 if that zero is sharp. The strongest peak of energy loss can lie far higher. Over 8 eV ε₁ often grazes zero, so the plasmon can be many eV wide, and another zero could have counted. Its energy hasn't been tested against measurement."], "caution": "The crystal's structure or ground state is in some doubt; see the notes after the results.", "structure": {"cell": {"a": 3.485, "c": 10.602}, "sites": [["Y", "1a", 0, 0, 0], ["Y", "2g", 0, 0, 0.3263], ["Cu", "2h", 0.5, 0.5, 0.1647], ["Ga", "1d", 0.5, 0.5, 0.5]], "relaxed_in": "r²SCAN", "starting_structure": "a calculated one from the Alexandria database"}, "values": {"unscreened_plasma_energy_of_free_electrons_eV": 3.77, "least_unscreened_plasma_energy_over_polarisations_eV": 3.37, "polarisation_of_plasmon_and_onset": "across c", "lowest_plasmon_eV": 12.71, "interband_onset_eV": null, "reflectance_percent": {"450 nm": 42, "550 nm": 51, "633 nm": 51, "650 nm": 52}, "permittivity_at_633_nm": {"ε1": -1.2, "ε2": 16}, "dip_in_reflectance": {"wavelength_nm": 460, "reflectance_percent": 42}, "interband_ε2": {"0.5 eV": 77, "0.75 eV": 43, "1 eV": 21, "1.25 eV": 19, "1.5 eV": 20, "2 eV": 15, "3 eV": 12, "5 eV": 7.5}, "plasmonic_quality_−ε1/ε2_at_633_nm": 0.08, "colour_CIELAB": {"L*": 76, "a*": 0, "b*": 7, "C*": 7}, "sunlight_absorbed_by_an_opaque_piece_percent": 45, "daylight_through_a_10_nm_film_percent": 31, "width_of_hyperbolic_range_eV": 0.0, "absorption_of_a_small_sphere_in_water_um2_per_um3": {"400 to 700 nm": 19, "700 to 1350 nm": 6.9}, "mean_interband_ε2_from_800_to_2500_nm": 32}, "ground_state": {"method": "r²SCAN", "program": "dft", "energy_above_hull_meV_per_atom": 51, "magnetic_order": "none"}, "notes_on_the_results": {"notes": ["The free electrons' plasma energy is 3.77 eV (4.0 across c and 3.4 along c). The plasmon is given for light polarised across c, where the crystal conducts best. That polarisation's ε₁ first rises through zero at 1.31 eV, but with an ε₂ of 19 that is too damped to count as a plasmon. The lowest zero that is sharp, or has little loss, is the plasmon at 12.71 eV.", "Up to 8 eV, the mean ε₂ of the transitions between bands has a local peak of 79 at 0.5 eV. For light polarised across c, the ε₂ of the transitions between bands is already over 1 at 0.3 eV, the lowest energy that is looked at, so no onset is given. A clear window, in which it stays under 1 just above the plasmon, is looked for only where the plasmon lies under 5 eV.", "The absorption of a small sphere of it in water has no strong, clear peak between 0.5 and 5 eV, but rises to 70 μm² per μm³ by 5 eV. The sphere's plasmon needs ε₁ near −3.5 and a small ε₂.", "From 3.03 eV to 3.51 eV, ε₁ is negative for one polarisation and positive for another, and that is the widest of several such stretches. But to count as hyperbolic it has to be larger in size than ε₂ in both, and no such range is 0.05 eV wide. Within that stretch it comes nearest at 3.40 eV, where ε is 0.74 + 12i across c and −0.73 + 12i along c.", "The remaining notes are on the crystal's structure and ground state.", "Another structure of this formula, one from Alexandria in space group P-3m1, lies 8 meV per atom below the crystal."]}, "run_times": {"this_property": ["r²SCAN single point with independent-particle optics (6 atoms, 486 k-points, 98 bands, k·p interpolation between the k-points): 49 s on 4 vCPUs (AMD EPYC)."]}}